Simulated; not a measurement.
{"formula": "HfCu2Zn5", "space_group": "Immm", "property": "relaxed structure and formation energy", "method": {"name": "r²SCAN", "program": "dft", "known_error": "On alloys and other crystals with few anions or none in our tests, it missed measured formation enthalpies by 0.05 eV per atom and volumes by 1.5% on average. Its competing phases and elements may have used any of our builds. Put on one zero, their energies agreed within 0.13 meV per atom in nine of ten, but about one magnetic run in fifty ended in another state."}, "notes": ["A learned potential took the relaxation's first steps, and DFT finished it. No distortion of lower symmetry was looked for, except any that an order of spins or orbitals brings, so the crystal may be unstable against one.", "The values with spin–orbit coupling rest on a further run, with no atom moved. All the others leave it out.", "The hull is built from a list of measured and predicted phases of these elements, in the same method. Most of those were relaxed by a learned potential and then loosely by DFT, which in a few left the potential's cell as it was.", "In our tests the cohesive energies of 22 transition metals missed by 0.4 eV per atom on average, and a compound carries its elements' errors in proportion.", "The states at the Fermi level are averaged over about 0.1 eV.", "A label such as Zn1 counts that element's sites, in the structure's order.", "The formation energy is relative to hcp Hf, fcc Cu and hcp Zn.", "Our list of phases has no other structure of this formula, so none was compared."], "values": {"formation_energy_eV_per_atom": -0.134, "energy_above_hull_meV_per_atom": 56, "cohesive_energy_eV_per_atom": 2.82, "band_gap_eV": 0.0, "states_at_fermi_level_per_eV_per_atom": 0.27, "unenhanced_sommerfeld_coefficient_mJ_per_K2_per_mol_of_atoms": 0.64, "density_g_per_cm3": 9.16, "volume_Å3_per_atom": 14.34, "magnetic_order": "none", "formation_energy_with_spin_orbit_eV_per_atom": -0.134, "band_gap_with_spin_orbit_eV": 0.0, "states_at_fermi_level_with_spin_orbit_per_eV_per_atom": 0.27, "dimensions_of_bonding": 3, "is_polar": false, "nearest_neighbours_Å": {"Cu–Zn": 2.45, "Hf–Cu": 2.83}, "neighbours": {"Hf": "4 Cu at 2.83 Å, 2 Hf at 2.95 Å and 8 Zn at 2.97 Å", "Cu": "7 Zn (2 at 2.45, 1 at 2.49 and 4 at 2.57 Å), 2 Hf at 2.83 Å and 2 Cu at 2.95 Å", "Zn1": "2 Cu at 2.49 Å and 10 Zn (8 at 2.66 and 2 at 2.95 Å) [cuboctahedron]", "Zn2": "3 Cu (1 at 2.45 and 2 at 2.57 Å), 7 Zn at 2.66 to 2.95 Å and 2 Hf at 2.97 Å [anticuboctahedron]"}, "lowest_mixture_of_other_formulas": [{"formula": "Hf6Cu7Zn16", "space_group": "Fm-3m", "share_of_atoms": 0.405, "formation_energy_eV_per_atom": -0.238, "structure_is_from": "the Materials Project"}, {"formula": "Cu5Zn8", "space_group": "I-43m", "share_of_atoms": 0.396, "formation_energy_eV_per_atom": -0.126, "structure_is_from": "the Materials Project"}, {"formula": "Hf6Zn23", "space_group": "Fm-3m", "share_of_atoms": 0.199, "formation_energy_eV_per_atom": -0.219, "structure_is_from": "Alexandria"}], "energy_above_that_mixture_meV_per_atom": 56}, "structure": {"cell": {"a": 2.95, "b": 7.93, "c": 9.805}, "sites": [["Hf", "2a", 0, 0, 0], ["Cu", "4j", 0.5, 0, 0.2461], ["Zn", "2d", 0.5, 0, 0.5], ["Zn", "8l", 0, 0.2218, 0.3633]], "relaxed_in": "r²SCAN", "before_relaxation": {"source": "a calculated one from the Alexandria database", "space_group": "Immm", "cell": {"a": 2.951, "b": 8.117, "c": 9.954}, "sites": [["Hf", "2a", 0, 0, 0], ["Cu", "4j", 0.5, 0, 0.2457], ["Zn", "2d", 0.5, 0, 0.5], ["Zn", "8l", 0, 0.2245, 0.3646]]}}, "notes_on_the_results": {"notes": ["No lower state came from starting with parallel or opposed spins.", "Its electrons could fill whole bands, but these overlap the next by at least 1.59 eV."]}, "run_times": {"relaxation_and_ground_state": ["The learned potential PET-MAD, first guess at the structure, which DFT may not use (8 atoms): 13 s on 4 vCPUs (AMD EPYC).", "r²SCAN single point, 7 runs (8 atoms): from 12 s (320 k-points, light settings) to 31 s (864 k-points) on 4 vCPUs (Intel Xeon), summing to 2.1 min.", "r²SCAN single point, 3 runs (16 atoms, spin-polarised, light settings): from 9 s to 24 s (both of those: 144 k-points) on 16 vCPUs, summing to 52 s.", "r²SCAN relaxation, 2 runs (8 atoms): 8 s (864 k-points, 4 steps) and 10 s (375 k-points, 5 steps) on 16 vCPUs.", "r²SCAN single point with band energies (8 atoms, 375 k-points, bands at 306 k-points): 7 s on 16 vCPUs (AMD EPYC).", "r²SCAN single point with density of states (8 atoms, 192 k-points, 1,536-point k-mesh for the density of states): 13 s on 16 vCPUs (Intel Xeon).", "r²SCAN+SOC single point with density of states (8 atoms, 192 k-points, 1,536-point k-mesh for the density of states): 18 s on 16 vCPUs (AMD EPYC).", "Together these used 38 vCPU-minutes."]}}